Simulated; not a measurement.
{"formula": "MgIrAgZn", "space_group": "F-43m", "property": "relaxed structure and formation energy", "method": {"name": "r²SCAN", "program": "our DFT code", "known_error": "On alloys and other crystals with few anions or none in our tests, it missed measured formation enthalpies by 0.05 eV per atom and volumes by 1.5% on average. Its competing phases and elements may have used any of our builds. Put on one zero, their energies agreed within 0.13 meV per atom in nine of ten, but about one magnetic run in fifty ended in another state."}, "notes": ["A learned potential took the relaxation's first steps, and DFT finished it. No distortion of lower symmetry was looked for, except any that an order of spins or orbitals brings, so the crystal may be unstable against one.", "The values with spin–orbit coupling rest on a further run, with no atom moved. All the others leave it out. In our tests on six compounds, our DFT code and VASP differed by 0.01 eV per atom on average in the coupling's effect on the formation energy.", "The hull is built from a list of measured and predicted phases of these elements, in the same method. Most of those were relaxed by a learned potential and then loosely by DFT, which in a few left the potential's cell as it was.", "In our tests the cohesive energies of 22 transition metals missed by 0.4 eV per atom on average, and a compound carries its elements' errors in proportion.", "The states at the Fermi level are averaged over about 0.1 eV.", "The formation energy is relative to hcp Mg, fcc Ir, fcc Ag and hcp Zn.", "Our list of phases has no other structure of this formula, so none was compared."], "values": {"formation_energy_eV_per_atom": -0.21, "energy_above_hull_meV_per_atom": 78, "cohesive_energy_eV_per_atom": 3.5, "band_gap_eV": 0.0, "states_at_fermi_level_per_eV_per_atom": 0.32, "unenhanced_sommerfeld_coefficient_mJ_per_K2_per_mol_of_atoms": 0.76, "density_g_per_cm3": 10.74, "volume_Å3_per_atom": 15.06, "magnetic_order": "none", "formation_energy_with_spin_orbit_eV_per_atom": -0.195, "band_gap_with_spin_orbit_eV": 0.0, "states_at_fermi_level_with_spin_orbit_per_eV_per_atom": 0.34, "dimensions_of_bonding": 3, "is_polar": false, "nearest_neighbours_Å": {"Ir–Zn": 2.69, "Mg–Ag": 2.69}, "neighbours": {"Mg": "4 Ag at 2.69 Å, 4 Ir at 2.69 Å and 6 Zn at 3.11 Å", "Ir": "4 Zn at 2.69 Å, 4 Mg at 2.69 Å and 6 Ag at 3.11 Å", "Ag": "4 Mg at 2.69 Å, 4 Zn at 2.69 Å and 6 Ir at 3.11 Å", "Zn": "4 Ir at 2.69 Å, 4 Ag at 2.69 Å and 6 Mg at 3.11 Å"}, "lowest_mixture_of_other_formulas": [{"formula": "MgIrZn", "space_group": "Imma", "share_of_atoms": 0.75, "formation_energy_eV_per_atom": -0.384, "structure_is_by_analogy": true}, {"formula": "Ag", "share_of_atoms": 0.25}], "energy_above_that_mixture_meV_per_atom": 78}, "structure": {"cell": {"a": 6.223}, "sites": [["Mg", "4a", 0, 0, 0], ["Ir", "4c", 0.25, 0.25, 0.25], ["Ag", "4d", 0.75, 0.75, 0.75], ["Zn", "4b", 0.5, 0.5, 0.5]], "relaxed_in": "r²SCAN", "before_relaxation": {"source": "a calculated one from the Alexandria database", "space_group": "F-43m", "cell": {"a": 6.298}, "sites": [["Mg", "4a", 0, 0, 0], ["Ir", "4c", 0.25, 0.25, 0.25], ["Ag", "4d", 0.75, 0.75, 0.75], ["Zn", "4b", 0.5, 0.5, 0.5]]}}, "notes_on_the_results": {"notes": ["No lower state came from starting with parallel spins."]}, "run_times": {"relaxation_and_ground_state": ["The learned potential PET-MAD, first guess at the structure, which DFT may not use (4 atoms): 10 s on 4 vCPUs (AMD EPYC).", "Our DFT code, r²SCAN single point, 4 runs (4 atoms): from 6 s (6×6×6 k-mesh, spin-polarised) to 11 s (8×8×8 k-mesh, spin-polarised, light settings) on 4 vCPUs (Intel Xeon), summing to 33 s.", "Our DFT code, r²SCAN relaxation, 2 runs (4 atoms): 13 s (9×9×9 k-mesh, 5 steps) and 19 s (15×15×15 k-mesh, 4 steps) on 4 vCPUs (Intel Xeon).", "Our DFT code, r²SCAN single point with band energies (4 atoms, 9×9×9 k-mesh, bands at 132 k-points): 14 s on 4 vCPUs (Intel Xeon).", "Our DFT code, r²SCAN single point with density of states (4 atoms, 13×13×13 k-mesh): 13 s on 4 vCPUs (Intel Xeon).", "Our DFT code, r²SCAN+SOC single point with density of states (4 atoms, 13×13×13 k-mesh): 15 s on 16 vCPUs (Intel Xeon).", "Together these used 11 vCPU-minutes."]}}